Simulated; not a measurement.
{"step": "CH3OH* → CH3O* + H*", "face": "θ-CuAl₂(101)", "about": "Part of a network of reactions for the thermal atomic layer deposition of CuAl2 on itself. The slab was cut from the crystal at rev-vdW-DF2's lattice (a = 6.044, c = 4.870 Å), and is 6.3 Å thick, with its lowest 42% of atoms held and Al and Cu outermost. In rev-vdW-DF2 its surface energy is 20% above that of the lowest face that was tried, (001), at chemical potentials midway between those of the film's equilibria with its two neighbouring solids. In rev-vdW-DF2's tests of this slab with Cl, CO and an adatom, a finer k-mesh than the energies' moved an energy of adsorption by up to 0.03 eV (2.5%), a wider cell (where the site was the same) by 0.01 eV (1.1%), and more held layers by 0.11 eV (10.4%), where the percentages are of those energies' mean size. By rev-vdW-DF2's static energies this ending would take up more Al even at the film's Al-poor limit, so a lone fragment here binds to a face that would probably be partly covered. The film is taken to be this form of the crystal, though it may grow in another, or be amorphous.", "method": "Plane-wave PAW DFT in our DFT code. rev-vdW-DF2 made the structures and vibrations, from starts that learned potentials proposed, and r²SCAN+rVV10, optB88-vdW and RPBE are single points on those structures. optB88-vdW is close kin to rev-vdW-DF2, so their agreement shows little, and RPBE has no dispersion, so it binds large fragments too weakly. A star marks what is adsorbed. Each fragment is alone in its cell on a clean face, where a film that grows is crowded and rough. Energies are electronic, with no zero-point energy unless they say so. The slab is Al48Cu24, with its lowest 30 atoms held, in a cell of 1.41 nm² by 22.5 Å, with a dipole correction. Its k-mesh is 2×2 shifted for structures and 3×3 shifted for energies, which are extrapolated from a Gaussian smearing of 0.2 eV. Each energy had a search for lower electronic states. rev-vdW-DF2's also tested for a magnet, and the other methods have spin only where it found one. Wavenumbers are with the slab held still, so by the reduced mass the stretch of a bond to one of its atoms is too low, by up to about half where that atom is much the lighter. Reactants and products are each at their lowest found, and apart, from runs that aren't among those timed here. Free molecules and solids were relaxed in rev-vdW-DF2 too, in cells and meshes of their own, and each method has one cutoff for them and the slab. Atoms count as bonded within 1.22 times the sum of their covalent radii plus 0.1 Å, and hollows of different stacking aren't told apart.", "search": "The learned potential PET-MAD began 18 scans and 40 guesses with the bonds half made, and refined the lowest, which it also tried at 24 other places. Another learned potential climbed from 32 copies of the lowest tops. DFT tried 4 of the lowest paths, and a lower one may exist. Moves between sites and conformers are taken to be faster than the step. One calculator jumped between all these structures, which is the likely cause of any warning on its trajectory's energy.", "known_errors": ["Against 15 barriers of small molecules on Ru, Rh, Ir and NiAl, derived from measurements (three are those of functionals that match molecular beams, one of them RPBE), the mean absolute error was 0.41 eV (46% of the mean size) in rev-vdW-DF2, 0.50 (55%) in r²SCAN+rVV10, 0.35 (39%) in optB88-vdW and 0.16 (18%) in RPBE. On average rev-vdW-DF2 put the 7 from the gas 0.56 eV (77%) too low, the 5 splittings on the surface 0.29 eV (31%) too low and the 3 recombinations 0.28 eV (22%) too high. In rev-vdW-DF2, 29 differences between them of over 0.2 eV (0.87 on average) were 58% off, and 86% had the right sign. So rev-vdW-DF2 missed our pass mark (0.2 eV and 25%, with differences under 50% off and 85% right in sign). RPBE met it. Trends between faces are barely tested. No measured case had a halogen, a precursor or a large ligand, or was on Mo or a silicide.", "A random 162 steps were searched again on PET-MAD alone, about three times as hard and from another seed. In rev-vdW-DF2 its top was over 0.1 eV lower (about 14% of a typical barrier) in 24, and that much higher in 11. Only 10 of the lower ones were converged saddles that lead to the products, and those were at most 0.5 eV lower.", "As a test of the program alone, VASP made r²SCAN+rVV10 single points on the same structures for 1099 steps of smaller fragments without spin. Its barriers differed from our DFT code's by a mean 0.004 eV (0.6% of their mean size), and by at most 0.03."], "outcome": "The top is a saddle that was converged on DFT's forces, with a negative curvature along its mode. DFT relaxations from its two sides gave the structures before and after it. Those could stop at 0.05 eV/Å, so either may be a shelf and no true minimum.", "top_above_the_reactants_eV": {"rev-vdW-DF2": 0.4, "r²SCAN+rVV10": 0.48, "optB88-vdW": 0.4, "RPBE": 0.51, "range": "0.11 eV, 25% of their mean size (0.08 eV without RPBE)"}, "top_above_the_free_molecule_eV": {"rev-vdW-DF2": -0.34, "r²SCAN+rVV10": -0.35, "optB88-vdW": -0.34, "RPBE": 0.27, "range": "0.62 eV, 191% of their mean size (0.01 eV without RPBE)", "signs": "differ, but only by RPBE's"}, "reaction_energy_eV": {"rev-vdW-DF2": -0.88, "r²SCAN+rVV10": -0.96, "optB88-vdW": -0.98, "RPBE": -0.73, "range": "0.25 eV, 28% of their mean size (0.10 eV without RPBE)", "signs": "agree"}, "rates": {"about": "By transition-state theory, at kT/h over the highest in free energy of the top and the two sides, with no tunnelling, diffusion or count of equivalent paths. Where two fragments meet, a constant is per site, and is to be multiplied by both coverages. The adsorbate's atoms vibrate harmonically on a rigid slab, with imaginary modes and those under 50 cm⁻¹ raised to that, which understates the entropy of what is loosely bound.", "°C": [200, 300, 400], "forward": {"rev-vdW-DF2_zero_point_change_to_the_top_eV": -0.2, "rev-vdW-DF2_prefactor_over_the_top_at_300_°C_per_s": "3.3e+12", "log10_rate_constant_per_s": {"rev-vdW-DF2": [10.3, 10.7, 11.1], "r²SCAN+rVV10": [9.4, 10.0, 10.4], "optB88-vdW": [10.3, 10.7, 11.1], "RPBE": [9.1, 9.7, 10.2], "range": [1.2, 1.0, 0.9], "range_without_RPBE": [0.9, 0.7, 0.7]}}, "backward": {"rev-vdW-DF2_zero_point_change_to_the_top_eV": -0.08, "rev-vdW-DF2_prefactor_over_the_top_at_300_°C_per_s": "8.3e+12", "log10_rate_constant_per_s": {"rev-vdW-DF2": [0.1, 2.4, 4.0], "r²SCAN+rVV10": [-1.7, 0.9, 2.8], "optB88-vdW": [-1.0, 1.5, 3.3], "RPBE": [0.5, 2.7, 4.3], "range": [2.2, 1.8, 1.5], "range_without_RPBE": [1.8, 1.5, 1.2]}}, "from_the_gas": {"about": "Of an ideal gas that is trapped at every collision, and then either leaves or takes this step, on 15 sites a nm².", "collisions_per_site_and_s_at_10_Pa": [14000.0, 13000.0, 12000.0], "log10_chance_per_collision": {"rev-vdW-DF2": [0.0, -0.1, -0.2], "r²SCAN+rVV10": [0.0, -0.1, -0.2], "optB88-vdW": [0.0, -0.1, -0.2], "RPBE": [-5.0, -4.6, -4.3], "range": [5.0, 4.5, 4.1], "range_without_RPBE": [0.0, 0.0, 0.0]}}}, "in_rev-vdW-DF2": {"apart": {"CH3OH*": "O to 1 Al", "CH3O*": "O to 2 Al", "H*": "H to 1 Al and 1 Cu"}, "along_the_path": {"before": {"eV_against_the_top_on_the_structures_mesh": -0.41, "parting_O5–H6_Å": 1.0, "bonded": "O to 1 Al"}, "top": {"eV_against_the_top_on_the_structures_mesh": 0.0, "parting_O5–H6_Å": 1.38, "bonded": "O to 1 Al; H to 1 Cu"}, "after": {"eV_against_the_top_on_the_structures_mesh": -0.84, "parting_O5–H6_Å": 3.31, "bonded": "O to 1 Al and 1 Cu; H to 1 Al and 1 Cu"}}, "at_the_top": {"bonds_to_the_slab_Å": {"O5–Al(s)": [1.84], "H6–Cu(s)": [1.8]}, "own_bonds_Å": {"C1–H2": 1.1, "C1–H3": 1.1, "C1–H4": 1.1, "C1–O5": 1.44}, "bader_charge_e": -0.63, "bader_charges_e": {"C1": 0.46, "H2": 0.02, "H3": 0.03, "H4": 0.01, "O5": -1.26, "H6": 0.12}, "work_function_eV": {"clean": 4.6, "with_it": 4.3}, "d_band_centre_of_the_bonded_atoms_when_clean_eV": -3.3, "largest_move_of_a_slab_atom_Å": 0.57, "wavenumbers_cm-1": "1126i 73 98 124 175 248 427 586 902 994 1129 1146 1413 1429 1443 2905 2970 3001", "structure_Å": "C1 0.00 0.00 2.51; H2 0.85 0.69 2.61; H3 -0.02 -0.68 3.37; H4 -0.93 0.59 2.47; O5 0.17 -0.76 1.31; H6 1.32 -0.38 0.64; Al(s) -1.12 -1.13 0.05; Cu(s) 2.78 0.20 -0.24"}}, "notes": ["No barrier was sought between the gas and its adsorbed state."], "run_times": ["a search for a fragment's poses with the learned potential PET-MAD (78 atoms): 135 s on 16 vCPUs (Intel Xeon).", "a search for a step's saddles with the learned potential PET-MAD (78 atoms): 1,265 s on 16 vCPUs (AMD EPYC).", "rev-vdW-DF2 search for a saddle and its ends in our DFT code, with the learned potential PET-MAD choosing the steps, 2 runs (78 atoms): 486 to 873 s each on 16 vCPUs (AMD EPYC, Intel Xeon).", "rev-vdW-DF2 relaxation of a slab in our DFT code (72 atoms): 53 s on 16 vCPUs (Intel Xeon).", "rev-vdW-DF2 single point on a slab in our DFT code, with a search for lower electronic states, 3 runs (72 to 78 atoms): 18 to 558 s each on 16 vCPUs (AMD EPYC, Intel Xeon).", "r²SCAN+rVV10 single point on a slab in our DFT code, with a search for lower electronic states, 2 runs (72 to 78 atoms): 152 to 368 s each on 16 vCPUs (Intel Xeon).", "optB88-vdW single point on a slab in our DFT code, with a search for lower electronic states, 2 runs (72 to 78 atoms): 28 to 46 s each on 16 vCPUs (AMD EPYC, Intel Xeon).", "RPBE single point on a slab in our DFT code, with a search for lower electronic states, 2 runs (72 to 78 atoms): 21 to 47 s each on 16 vCPUs (AMD EPYC, Intel Xeon).", "searches for saddles and their ends with a learned potential, and not DFT (78 atoms): 20 s on one shared H100.", "rev-vdW-DF2 force constants of an adsorbate by finite differences in our DFT code (78 atoms): 390 s on 16 vCPUs (AMD EPYC)."]}